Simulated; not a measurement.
{"formula": "CaLa4Si3O13", "space_group": "P6_3", "property": "relaxed structure and formation energy", "method": {"name": "r²SCAN", "program": "dft", "known_error": "On oxides and halides in our tests, it missed measured formation enthalpies by 0.07 eV per atom and volumes by 1% on average. Its competing phases and elements may have used any of our builds. Put on one zero, their energies agreed within 0.13 meV per atom in nine of ten, but about one magnetic run in fifty ended in another state."}, "notes": ["The hull is built from a list of measured and predicted phases of these elements, in the same method. Most of those were relaxed by a learned potential and then loosely by DFT, which in a few left the potential's cell as it was.", "A label such as La1 counts that element's sites, in the structure's order.", "Our list of phases has no other structure of this formula, so none was compared.", "The relaxed crystal is itself among the listed phases, one from the Materials Project.", "The gap in r²SCAN is typically 20 to 30% too narrow, by our tests."], "values": {"formation_energy_eV_per_atom": -3.569, "energy_above_hull_meV_per_atom": 0, "cohesive_energy_eV_per_atom": 6.84, "band_gap_eV": 5.26, "gap_is_direct": true, "least_direct_gap_eV": 5.26, "density_g_per_cm3": 5.12, "volume_Å3_per_atom": 13.72, "magnetic_order": "none", "dimensions_of_bonding": 3, "is_polar": true, "nearest_neighbours_Å": {"Si–O": 1.62, "La–O": 2.32, "Ca–O": 2.37}, "neighbours": {"Ca": "9 O (3 at 2.37, 3 at 2.42 and 3 at 3.10 Å)", "La1": "9 O (3 at 2.52, 3 at 2.58 and 3 at 2.68 Å)", "La2": "7 O at 2.32 to 2.77 Å [1 more O at 3.16 Å]", "Si": "4 O (1 at 1.62, 1 at 1.63 and 2 at 1.64 Å) [SiO₄ tetrahedron, angles 105 to 113°]", "O1": "3 La at 2.32 Å", "O2": "1 Si at 1.64 Å, 2 La at 2.44 and 2.52 Å and 1 Ca at 3.10 Å", "O3": "1 Si at 1.64 Å and 3 La (1 at 2.45, 1 at 2.67 and 1 at 2.68 Å)", "O4 and O5": "1 Si at 1.62 to 1.63 Å, 1 Ca at 2.37 to 2.42 Å and 2 La at 2.52 to 2.77 Å"}, "shortest_distances_of_other_pairs_Å": {"La–Si": 3.24, "Ca–Si": 3.3, "Ca–La": 3.56, "La–La": 3.99}, "lowest_mixture_of_other_formulas": [{"formula": "La2SiO5", "space_group": "P2_1/c", "share_of_atoms": 0.571, "formation_energy_eV_per_atom": -3.604, "structure_is_from": "the Materials Project"}, {"formula": "La2Si2O7", "space_group": "P-1", "share_of_atoms": 0.262, "formation_energy_eV_per_atom": -3.49, "structure_is_from": "the Materials Project"}, {"formula": "Ca2SiO4", "space_group": "Pnma", "share_of_atoms": 0.167, "formation_energy_eV_per_atom": -3.327, "structure_is_from": "the Materials Project"}], "energy_above_that_mixture_meV_per_atom": -41}, "structure": {"cell": {"a": 9.653, "c": 7.143}, "sites": [["Ca", "2b", "1/3", "2/3", 0.0074], ["La", "2b", "1/3", "2/3", 0.5063], ["La", "6c", 0.0141, 0.769, 0.2539], ["Si", "6c", 0.0301, 0.6268, 0.7524], ["O", "2a", 0, 0, 0.212], ["O", "6c", 0.0713, 0.7541, 0.9237], ["O", "6c", 0.1023, 0.7379, 0.5648], ["O", "6c", 0.1285, 0.5314, 0.7724], ["O", "6c", 0.1619, 0.4906, 0.2421]], "relaxed_in": "r²SCAN", "before_relaxation": {"source": "a calculated one from the Materials Project", "space_group": "P6_3", "cell": {"a": 9.736, "c": 7.187}, "sites": [["Ca", "2b", "1/3", "2/3", 0], ["La", "2b", "1/3", "2/3", 0.4989], ["La", "6c", 0.0107, 0.7669, 0.2488], ["Si", "6c", 0.03, 0.6271, 0.7505], ["O", "2a", 0, 0, 0.2485], ["O", "6c", 0.0859, 0.7472, 0.931], ["O", "6c", 0.089, 0.7455, 0.5668], ["O", "6c", 0.1282, 0.5306, 0.7497], ["O", "6c", 0.1631, 0.4908, 0.2487]]}}, "notes_on_the_results": {"notes": ["DFT reaches this structure both by itself and after a learned potential has taken the relaxation's first steps. No distortion of lower symmetry was looked for, except any that an order of spins or orbitals brings, so the crystal may be unstable against one.", "Through its 9 O, Ca shares faces with 2 La, edges with 6 La and 3 Si, and corners with 3 Si. Through its 9 O, La1 shares faces with 2 Ca, edges with 6 La and 3 Si, and corners with 3 Si. Through its 7 O, La2 shares edges with 2 Ca, 2 La and 1 Si, and corners with 6 La and 4 Si. Through its 4 O, Si shares edges with 1 Ca and 2 La, and corners with 1 Ca and 5 La.", "The formation energy is relative to fcc Ca, double hcp La, diamond Si and O₂ molecules.", "No moments survive from a start with parallel spins.", "The band gap is direct, at Γ."]}, "run_times": {"relaxation_and_ground_state": ["The learned potential PET-MAD, first guess at the structure, which DFT may not use (42 atoms): 13 s on 4 vCPUs (AMD EPYC).", "r²SCAN single point (42 atoms, 36 k-points, spin-polarised): 16 s on 16 vCPUs (AMD EPYC).", "r²SCAN single point, 2 runs (42 atoms): 34 s (96 k-points) and 63 s (36 k-points, spin-polarised) on 4 vCPUs (Intel Xeon 6975P-C).", "r²SCAN relaxation (42 atoms, 36 k-points, 5 steps): 4 s on one H100 GPU.", "r²SCAN relaxation (42 atoms, 12 k-points, 5 steps): 35 s on 4 vCPUs (Intel Xeon 6975P-C).", "r²SCAN single point with band energies (42 atoms, 36 k-points, bands at 48 k-points): 39 s on 16 vCPUs (AMD EPYC).", "r²SCAN single point with band energies (42 atoms, 36 k-points, bands at 3 k-points): 24 s on 4 vCPUs (AMD EPYC 9R45).", "Together these used 26 vCPU-minutes and 4 s of an H100."]}}